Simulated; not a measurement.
{"formula": "FeTaTe2", "space_group": "P2_1/c", "property": "magnetic moments under pressure", "method": {"name": "r²SCAN+rVV10, from cells of slightly less and more volume with the shape and atoms relaxed, at 0 K", "program": "dft", "known_error": "In our tests of r²SCAN on three strongly magnetic metals, the net moment's fall with pressure was within 12% of the measured one in two of them, but three times too small in YFe₂, and in 29 crystals whose d ln m/d ln V was 1 or more, another meta-GGA found no magnetic order in half, and typically differed by a factor of two in the rest."}, "notes": ["Its molecules, chains or layers are only weakly bound to one another, so the modulus, and any slope per GPa, is rough.", "The values leave out spin–orbit coupling.", "The remaining notes are on the crystal's structure and ground state.", "r²SCAN+rVV10 can give a metal moments that are too large, or that the real one lacks, and can choose the wrong order.", "r²SCAN puts the magnetic metals Cr, Fe and Co too low in energy beside many of their compounds, so this crystal's energy above the hull may be too high."], "caution": "The crystal's structure or ground state is in some doubt; see the notes after the results.", "structure": {"cell": {"a": 8.267, "b": 6.319, "c": 8.023, "beta": 116.02}, "sites": [["Fe", "4e", 0.1021, 0.1421, 0.059], ["Ta", "4e", 0.0208, 0.528, 0.8225], ["Te", "4e", 0.232, 0.75, 0.6495], ["Te", "4e", 0.3072, 0.24, 0.9016]], "relaxed_in": "r²SCAN+rVV10", "starting_structure": "a calculated one from the Alexandria database"}, "values": {"log_moment_slope_with_log_volume": 0.56, "hydrostatic_bulk_modulus_GPa": 32.8}, "ground_state": {"method": "r²SCAN+rVV10", "program": "dft", "energy_above_hull_meV_per_atom": 48, "magnetic_order": "ferromagnetic", "kind_of_order_is_decided_in_this_method": false}, "notes_on_the_results": {"notes": ["With 2% less and more volume (steps of 0.02 in ln V), and the shape and atoms relaxed, in the same magnetic order, the pressure changes by +0.73 and −0.58 GPa, which is a bulk modulus of 32.8 GPa. Each 1% of volume changes a by 0.54%, b by 0.20% and c by 0.13%, and the angles too.", "The integral of the spin density's size, which is 0.79 μB per atom, changes by −1.16% when squeezed and by +1.10% when stretched, so d ln m/d ln V is 0.56. The net moment changes by −0.001 and 0.000 μB per formula unit.", "The remaining notes are on the crystal's structure and ground state.", "The magnetic order is undecided, since the lowest states are too close to rank with confidence."]}, "run_times": {"this_property": ["r²SCAN+rVV10 relaxation in a fixed cell, 9 runs (16 atoms, 240 k-points, spin-polarised): from 1.8 min (3 steps) to 3.7 min (6 steps) on 16 vCPUs (Intel Xeon), summing to 23 min."]}}